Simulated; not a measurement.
{"title": "Selective deposition: binding and first reactions of SiCl₄ [silicon tetrachloride] on amorphous Si₃N₄ with 4.3 NH₂ and 4.3 NH per nm²", "notation": "A star marks what is bound to the surface.", "series": [{"series": "Selective deposition: SiCl₄ [silicon tetrachloride] on each surface", "what_changes": "the surface"}, {"series": "Selective deposition: each precursor on amorphous Si₃N₄ with 4.3 NH₂ and 4.3 NH per nm²", "what_changes": "the precursor"}], "method": {"slab": "The slab was cut from a glass that learned NEP potentials quenched from the melt, and that r²SCAN+rVV10 relaxed to zero stress. Its lower part is held, and the cut bonds there are capped with H. The learned PET-MAD-S 1.6 annealed both the glass and the slab's top, and r²SCAN+rVV10 then chose among several forms. For this record DFT relaxed all but the 39 held atoms of the slab's 105 (Si₃₁N₄₆H₂₈), in a periodic cell of 10.73 by 10.87 Å at 87° (1.16 nm²) that is 27.5 Å high.", "dft": "Plane-wave PAW DFT, with a cutoff of 510 eV (around which the plane waves fade out), the Γ point alone, Gaussian smearing of 0.01 eV and a dipole correction. Each gas is one molecule in a box, at the same cutoff. Structures were converged on r²SCAN+rVV10's own forces, to 0.03 eV/Å unless a doubt says otherwise, by our optimiser, in which a learned potential only chooses the next point. Each energy is then a single point with a search for lower electronic states, magnetic ones included. The values in HSE06-D3(BJ), optB88-vdW, rev-vdW-DF2 and ωB97M-V are such single points on r²SCAN+rVV10's structures, and not those methods' own minima or saddles.", "search_for_poses": "Poses of the whole molecule were proposed by the learned potential PET-MAD-S 1.6.0 and another learned potential, from 208 starts and by brief heating. DFT relaxed 7 of the lowest. The bound state is the lowest that stayed whole, of those and of the reactions' own starts, and a lower one may exist.", "search_for_reactions": "The sorts of reaction were chosen by rule, from the molecule's groups and the face's sites. Each was searched with the potential PET-MAD (PET-MAD-S 1.6, learned from r²SCAN without spin), with D3(BJ) added, from many docked starts at a few sites of each kind and from the lowest poses, by climbing from half-made bonds and by driving them. A second search with a learned potential proposed further paths. DFT followed the likeliest paths of the likeliest sorts, going by their tops and by how firmly their products are held. A product is its own path's, and a lower one may lie at another site. A saddle has a negative curvature in DFT, and was followed down on both sides. No barrier was searched for between the gas, the bound state and a path's own start, unless its outcome or doubts say so. A lower path, or another reaction altogether, may exist.", "warnings": "The optimiser's points go through the program's interface for dynamics, which can warn of a trajectory's energy whenever the search jumps to an unrelated structure. A real change of electronic state at a given structure shows against its single point, and is then listed as a doubt.", "states": "All of these are r²SCAN+rVV10's, unless a key names another method. An atom's number is its place in the cell, and a bonded neighbour is any atom within about 1.3 times the sum of the covalent radii, which at a saddle can be a mere contact. Energies count from the surface before the step, with any arriving gas far away. An imaginary wavenumber is from DFT's curvature along a direction that the optimiser's model gave, so its size is a lower limit. A slab's gap and edges are those of the whole thin slab at its k-points, surface states and underside included, so they aren't the material's own. Where a molecule has no bound empty level, its LUMO is a state of its box. The dipole is the whole cell's, and is positive where its positive end is on top. Lists of vibrations hold the other atoms still, and so can give a smaller imaginary one. Positions are those of the molecule and the atoms that hold it, with the vacuum along +z."}, "known_errors": ["This method's transition states missed our check against measurements: r²SCAN+rVV10 put 18 of 19, mostly of small molecules on silicon and metals, lower against the gas than experiments do, and was off by 0.38 eV on average (76% of their mean size, or 3.7 decades in a rate at 250 °C), and rev-vdW-DF2 by 0.30 eV (59%). A second check judged r²SCAN+rVV10's mean errors by pass marks that we fixed beforehand. Its measurements are mostly of small molecules, and its desorptions mostly of weakly bound ones, near 200 K. The 55 free-energy barriers to desorption from metals were 22% off, mostly too high, which passes, but is no better than guessing one value for all (rev-vdW-DF2 was 30% off, mostly too low, and misses). Without Au and Ag r²SCAN+rVV10's error is 32%, which would miss. The 31 on bare oxides and graphite were 18% off, which passes (rev-vdW-DF2 was 29% off, and misses). The 20 prefactors of desorption were 1.5 decades off, mostly too high, which only just passes, but is no better than guessing one value for all. The 16 free-energy barriers to a first reaction on metals were 26% off, mostly too low, which misses (rev-vdW-DF2 was 26% off, mostly too low, and misses). The 14 free-energy barriers to a layer's decomposition on metals were 51% off, mostly too high, which misses, and is no better than guessing one value for all (rev-vdW-DF2 was 50% off, and misses). The worst was four times too high, in a perfect layer that left its fragments no free site, and 3 more layers gave no value. The 10 chances that a precursor reacts at a collision were 4.2 decades off, too high in 8, which misses, and is no better than guessing one value for all (rev-vdW-DF2 was 4.0 decades off, too high in 8, and misses). About half of those references are our estimates from the dose that saturates a face, whereas the calculation is for its best site. The 12 chances that H₂ or CH₄ reacts at a collision with a metal were 1.6 decades off, too high in 12, which passes (rev-vdW-DF2 was 1.0 decades off, too high in 10, and passes). The 43 full layers' densities were 27% off, which misses. On metals the outcome was right for 42 of 43 molecules that react on heating, and 18 of 27 that leave whole, which misses. Another 5 of its slowest cases hadn't ended. No rate was checked for a precursor of Mo, Ru or Hf, on a native oxide, or for any precursor on a layer.", "In r²SCAN+rVV10, 39 bound states moved by 0.02 eV on average (1% of the binding), and by 0.2 eV at most. The tops of 34 fastest reactions moved by 0.11 eV (11% of the barrier): four were lower by 0.1 to 0.5 eV, and three were higher, the worst by 0.8 and 1.2 eV. Once a slower reaction's top fell by 0.5 eV, which made it the fastest. Both searches share their potentials and their rules for sites, so they can miss the same path.", "Outside the rates, energies are electronic ones, extrapolated to no smearing, with no zero-point, thermal or entropy terms and no spin–orbit coupling. They hold for this slab and coverage, and the slab's size wasn't varied for this case.", "The face is one ideal slab, without steps, defects or impurities other than any that its description names, and it carries one such molecule in each cell.", "These are calculated steps on ideal slabs, and no forecast of whether or where a film grows, even where the methods agree. A rule that we built on such steps called 22 of 50 published cases of selective deposition rightly (44%), where always saying “no selectivity” gets 25.", "The Si₃N₄ slab isn't in its lowest form. The values here count from the slab as it was prepared, unless they say otherwise."], "doubts": ["This is one patch of 1.2 nm² of one glass, whose sites differ from each other and from other patches'. Its top has tetrahedra that share an edge, which may be unusually reactive.", "Some of these results are doubtful; see the notes after them."], "binding": {"value": {"quantity": "adsorption energy, which is negative where it binds. With its sign turned it's the barrier to desorption, if none lies in the way of adsorption", "eV": {"r²SCAN+rVV10": -1.07, "HSE06-D3(BJ)": -1.34, "optB88-vdW": -1.16, "rev-vdW-DF2": -1.02, "ωB97M-V": -1.14}, "agreement": "The slab's 5 methods with dispersion agree on the sign, and span 0.32 eV, or 30% of r²SCAN+rVV10's value."}, "relaxed_poses_above_the_lowest_in_r²SCAN+rVV10_eV": "0.00, 0.11, 0.52, 0.56, 0.59, 0.62, 0.62. These are the relaxations' own energies, before any search for a lower magnetic state.", "held_by": "1 bond between its Si and the face's N and 4 hydrogen bonds between its Cl and the face's H", "shortest_distances_Å": {"its Si to the face's N": 1.69, "its Cl to the face's H": 2.23}, "its_most_stretched_bond": "Si–Cl, by 17%", "states": {"the surface alone": {"bonded_neighbours_Å": {"Si69": "N50 1.73, N70 1.74, N72 1.74, N57 1.78, Si59 2.41", "N72": "H90 1.01, Si69 1.74, Si59 1.75"}, "bader_charges_e": {"Si69": 3.18, "N72": -1.96}, "gap_eV": {"r²SCAN+rVV10": 3.77, "HSE06-D3(BJ)": 4.4}, "band_edges_from_the_vacuum_eV": {"r²SCAN+rVV10": {"highest_filled": -4.53, "lowest_empty": -0.76}, "HSE06-D3(BJ)": {"highest_filled": -5.15, "lowest_empty": -0.75}}, "dipole_e_Å": 0.48}, "the free molecule": {"bonded_neighbours_Å": {"Si106": "Cl110 2.02, Cl109 2.02, Cl108 2.02, Cl107 2.02", "Cl107": "Si106 2.02"}, "bader_charges_e": {"Si106": 3.03, "Cl107": -0.76}, "homo_lumo_gap_eV": {"r²SCAN+rVV10": 7.08, "HSE06-D3(BJ)": 7.89}}, "the bound molecule": {"bonded_neighbours_Å": {"Si69": "N70 1.74, N72 1.74, N50 1.75, N57 1.77, Si59 2.41", "N72": "Si106 1.69, Si69 1.74, Si59 1.75", "Si106": "N72 1.69, Cl110 2.07, Cl107 2.11, Cl109 2.28, Cl108 2.36", "Cl107": "Si106 2.11"}, "bader_charges_e": {"Si69": 3.18, "N72": -2.38, "Si106": 3.02, "Cl107": -0.78, "sum over the atoms from the gas": -0.09}, "gap_eV": {"r²SCAN+rVV10": 4.0, "HSE06-D3(BJ)": 4.86}, "dipole_e_Å": -0.62}}, "vibrations": {"method": "r²SCAN+rVV10, harmonic, with imaginary wavenumbers written as negative", "moving_atoms": "H3Cl4N2Si", "zero_point_energy_less_the_reactants_eV": 0.08, "wavenumbers_per_cm": [3384, 3322, 3128, 1632, 1611, 1410, 1091, 852, 769, 687, 563, 523, 518, 403, 308, 301, 270, 252, 230, 224, 217, 203, 185, 134, 123, 101, 84, 56, 51, 40]}, "positions_Å": "N50 0.99 9.66 11.57; N57 3.04 8.00 12.12; Si59 -0.09 8.60 12.41; Si69 2.16 9.36 12.83; N70 2.93 10.84 13.31; N72 0.86 8.82 13.86; Si106 0.71 8.53 15.53; Cl107 -0.30 6.78 16.10; Cl108 2.74 7.33 15.51; Cl109 -1.24 9.69 15.68; Cl110 1.56 9.77 16.95"}, "reactions": [{"sort": "exchange of its Cl with the face's N–H", "equation": "N–H* + SiCl₄ → N–SiCl₃* + HCl", "reacting_bonds": {"where_the_path's_search_began": "at an NH bonded to two Si, with the proton brought to an NH₂ bonded to one Si", "bonds_to_form": ["Si106–N72"], "bonds_to_break": ["N72–H90", "Si106–Cl107"], "pairs_that_the_search_drew_together": ["H90–Cl107", "H90–N97"]}, "outcome": "Two saddles were found on the path.", "doubts": ["Some of these results are doubtful; see the notes after them."], "values": [{"quantity": "barrier, from the bound molecule to the highest later saddle", "eV": {"r²SCAN+rVV10": 0.69, "HSE06-D3(BJ)": 0.75, "optB88-vdW": 0.65, "rev-vdW-DF2": 0.69, "ωB97M-V": 0.78}, "agreement": "The slab's 5 methods with dispersion span 0.13 eV, or 19% of r²SCAN+rVV10's value."}, {"quantity": "energy of the highest later saddle, from the reactants apart", "eV": {"r²SCAN+rVV10": -0.38, "HSE06-D3(BJ)": -0.58, "optB88-vdW": -0.51, "rev-vdW-DF2": -0.33, "ωB97M-V": -0.36}, "agreement": "The slab's 5 methods with dispersion agree on the sign, and span 0.25 eV, or 66% of r²SCAN+rVV10's value."}, {"quantity": "energy of an earlier saddle, which the molecule crosses as it binds, from the reactants apart", "eV": {"r²SCAN+rVV10": -0.22, "HSE06-D3(BJ)": -0.4, "optB88-vdW": -0.35, "rev-vdW-DF2": -0.19, "ωB97M-V": -0.31}, "agreement": "The slab's 5 methods with dispersion agree on the sign, and span 0.21 eV, or 95% of r²SCAN+rVV10's value."}, {"quantity": "reaction energy with all the products on the surface, from the reactants apart", "eV": {"r²SCAN+rVV10": -1.86, "HSE06-D3(BJ)": -2.12, "optB88-vdW": -1.94, "rev-vdW-DF2": -1.75, "ωB97M-V": -1.9}, "agreement": "The slab's 5 methods with dispersion agree on the sign, and span 0.37 eV, or 20% of r²SCAN+rVV10's value."}, {"quantity": "reaction energy with the by-product in the gas, from the reactants apart", "eV": {"r²SCAN+rVV10": -0.52, "HSE06-D3(BJ)": -0.74, "optB88-vdW": -0.63, "rev-vdW-DF2": -0.5, "ωB97M-V": -0.64}, "agreement": "The slab's 5 methods with dispersion agree on the sign, and span 0.24 eV, or 46% of r²SCAN+rVV10's value."}, {"quantity": "desorption energy of the by-product, which includes the surface's relaxation afterwards, with no barrier searched for", "eV": {"r²SCAN+rVV10": 1.33, "HSE06-D3(BJ)": 1.38, "optB88-vdW": 1.31, "rev-vdW-DF2": 1.26, "ωB97M-V": 1.26}, "agreement": "The slab's 5 methods with dispersion agree on the sign, and span 0.12 eV, or 9% of r²SCAN+rVV10's value."}], "states": [{"state": "the path's start", "is": "a minimum", "energy_eV": -0.61, "lengths_Å": {"Si106–N72": 1.83, "N72–H90": 1.03, "Si106–Cl107": 2.23, "H90–Cl107": 2.44, "H90–N97": 2.33}, "bonded_neighbours_Å": {"N72": "H90 1.03, Si106 1.83, Si69 1.87, Si59 1.88", "H90": "N72 1.03", "N97": "H98 1.01, H99 1.01, Si63 1.72", "Si106": "N72 1.83, Cl110 2.07, Cl108 2.08, Cl107 2.23, Cl109 2.24", "Cl107": "Si106 2.23"}, "bader_charges_e": {"N72": -2.05, "H90": 0.45, "N97": -1.57, "Si106": 3.01, "Cl107": -0.77, "sum over the atoms from the gas": -0.08}, "gap_eV": {"r²SCAN+rVV10": 4.08, "HSE06-D3(BJ)": 4.94}, "dipole_e_Å": -0.57}, {"state": "saddle 1", "is": "a saddle", "energy_eV": -0.38, "lengths_Å": {"Si106–N72": 1.77, "N72–H90": 1.04, "Si106–Cl107": 2.91, "H90–Cl107": 2.43, "H90–N97": 2.35}, "angles_deg": {"H90–N72–Si106": 100, "Cl107–Si106–N72": 73}, "imaginary_wavenumber_per_cm": 106, "bonded_neighbours_Å": {"N72": "H90 1.04, Si106 1.77, Si69 1.87, Si59 1.91", "H90": "N72 1.04", "N97": "H98 1.01, H99 1.02, Si63 1.71", "Si106": "N72 1.77, Cl108 2.02, Cl110 2.03, Cl109 2.10", "Cl107": "none"}, "bader_charges_e": {"N72": -2.08, "H90": 0.47, "N97": -1.61, "Si106": 3.04, "Cl107": -0.78}, "gap_eV": {"r²SCAN+rVV10": 4.06, "HSE06-D3(BJ)": 4.91}, "dipole_e_Å": -0.42}, {"state": "intermediate 1", "is": "a minimum", "energy_eV": -0.77, "lengths_Å": {"Si106–N72": 1.74, "N72–H90": 1.05, "Si106–Cl107": 5.38, "H90–Cl107": 3.91, "H90–N97": 2.23}, "bonded_neighbours_Å": {"N72": "H90 1.05, Si106 1.74, Si69 1.92, Si59 1.93", "H90": "N72 1.05", "N97": "H98 1.01, H99 1.03, Si63 1.73", "Si106": "N72 1.74, Cl108 2.01, Cl110 2.03, Cl109 2.03", "Cl107": "none"}, "bader_charges_e": {"N72": -2.08, "H90": 0.47, "N97": -1.6, "Si106": 3.08, "Cl107": -0.81}, "gap_eV": {"r²SCAN+rVV10": 3.99, "HSE06-D3(BJ)": 4.82}, "dipole_e_Å": -0.17}, {"state": "saddle 2", "is": "a saddle", "energy_eV": -0.44, "lengths_Å": {"Si106–N72": 1.71, "N72–H90": 1.32, "Si106–Cl107": 5.17, "H90–Cl107": 3.7, "H90–N97": 1.49}, "angles_deg": {"H90–N72–Si106": 106, "Cl107–Si106–N72": 60}, "imaginary_wavenumber_per_cm": 1364, "bonded_neighbours_Å": {"N72": "H90 1.32, Si106 1.71, Si59 1.88, Si69 1.90", "H90": "N72 1.32", "N97": "H98 1.02, H99 1.05, Si63 1.83", "Si106": "N72 1.71, Cl108 2.02, Cl110 2.04, Cl109 2.05", "Cl107": "none"}, "bader_charges_e": {"N72": -2.2, "H90": 0.5, "N97": -1.51, "Si106": 3.07, "Cl107": -0.81}, "gap_eV": {"r²SCAN+rVV10": 3.87, "HSE06-D3(BJ)": 4.75}, "dipole_e_Å": -0.22}, {"state": "the path's end", "is": "a minimum", "energy_eV": -1.86, "lengths_Å": {"Si106–N72": 1.66, "N72–H90": 2.9, "Si106–Cl107": 5.26, "H90–Cl107": 3.49, "H90–N97": 1.02}, "bonded_neighbours_Å": {"N72": "Si106 1.66, Si69 1.77, Si59 1.78", "H90": "N97 1.02", "N97": "H90 1.02, H98 1.02, H99 1.08, Si63 1.85", "Si106": "N72 1.66, Cl108 2.02, Cl110 2.06, Cl109 2.07", "Cl107": "none"}, "bader_charges_e": {"N72": -2.38, "H90": 0.44, "N97": -1.42, "Si106": 3.08, "Cl107": -0.79}, "gap_eV": {"r²SCAN+rVV10": 4.01, "HSE06-D3(BJ)": 4.87}, "dipole_e_Å": -0.3}, {"state": "the surface after the step", "is": "a minimum", "lengths_Å": {"Si106–N72": 1.65}, "bonded_neighbours_Å": {"N72": "Si106 1.65, Si69 1.77, Si59 1.79", "N97": "H99 1.01, H98 1.01, Si63 1.71", "Si106": "N72 1.65, Cl108 2.03, Cl110 2.06, Cl109 2.07"}, "bader_charges_e": {"N72": -2.38, "N97": -1.58, "Si106": 3.08}, "gap_eV": {"r²SCAN+rVV10": 3.93, "HSE06-D3(BJ)": 4.66}, "band_edges_from_the_vacuum_eV": {"r²SCAN+rVV10": {"highest_filled": -5.2, "lowest_empty": -1.27}, "HSE06-D3(BJ)": {"highest_filled": -5.83, "lowest_empty": -1.18}}, "dipole_e_Å": 0.05}, {"state": "the leaving gas", "is": "a molecule of HCl", "lengths_Å": {"H90–Cl107": 1.28}, "bonded_neighbours_Å": {"H90": "Cl107 1.28", "Cl107": "H90 1.28"}, "bader_charges_e": {"H90": 0.29, "Cl107": -0.29}, "homo_lumo_gap_eV": {"r²SCAN+rVV10": 7.77, "HSE06-D3(BJ)": 8.29}}], "vibrations_at_its_top": {"method": "r²SCAN+rVV10, harmonic, with imaginary wavenumbers written as negative", "moving_atoms": "HCl4NSi", "zero_point_energy_less_the_reactants_eV": 0.02, "wavenumbers_per_cm": [3179, 1273, 944, 840, 629, 560, 524, 466, 429, 294, 218, 205, 163, 136, 119, 113, 81, 60, 47, 42, -99]}, "positions_Å": {"saddle 1": "Si59 -0.13 8.56 12.36; Si63 1.46 4.29 12.42; Si69 2.22 9.35 12.81; N72 0.98 8.48 13.91; H90 1.34 7.51 13.96; N97 1.46 5.16 13.90; H98 1.02 4.73 14.70; H99 2.31 5.62 14.21; Si106 0.79 8.85 15.64; Cl107 3.34 7.47 15.33; Cl108 2.01 10.04 16.73; Cl109 -0.92 10.07 15.55; Cl110 0.13 7.20 16.61", "the surface after the step": "Si59 -0.10 8.58 12.36; Si63 1.47 4.26 12.40; Si69 2.15 9.37 12.80; N72 0.86 8.76 13.85; N97 1.64 4.99 13.94; H98 1.40 4.44 14.76; H99 1.38 5.96 14.07; Si106 0.44 8.77 15.45; Cl108 2.04 9.09 16.67; Cl109 -0.98 10.20 15.92; Cl110 -0.47 7.01 16.01"}, "notes_on_the_results": {"doubts": ["Its path starts from a form in which the molecule has made a five-fold adduct. The one way there that DFT traced has a saddle above the rest of its path, at about -0.22 eV in r²SCAN+rVV10. The bound molecule lies behind that too, so it counts in the rate from the gas, but not in the barrier from there. Another way might be lower.", "At its path's end the HCl has given its proton to another atom, so its desorption energy includes its forming again."]}}], "rates": {"about": "Rates are by transition-state theory, from each named method's energies on r²SCAN+rVV10's structures, with a value for each temperature. The spread is the range of the methods' logarithms. rev-vdW-DF2 and optB88-vdW are close kin, so their agreement shows little. Gases are ideal, with their translation, rigid rotation, symmetry number and spin. Calculated vibrations are r²SCAN+rVV10's harmonic ones, of the whole molecule and of the surface's light atoms that it engages. A small imaginary one counts as real, and any under 50 cm⁻¹ is raised to that. Every site is taken to cover 0.2 nm², to match the calculated one, to ignore its neighbours and to trap each molecule that strikes it while it's empty. Desorption follows from that by detailed balance. Where an earlier saddle lies between the gas and the bound molecule, desorption has to cross that too. “At once” marks a constant over kT/h, about 10¹³ s⁻¹, where this theory fails and no spread is given. A reaction's rate is how fast an unreacted site is converted for good, if that were its only reaction. A product can fall back until its by-product leaves, or until a further step uses it up, which is assumed to take a second. Only the time that a site spends unreacted is counted, so a rate can exceed that step's. The rate includes the wait for a molecule, so it can't exceed the collisions, and methods that all reach that limit may still differ on the barrier. Tunnelling, other conformers and a weakly bound molecule's free gliding are left out, so the spread isn't the whole error. These are single steps on an ideal face, and not rates of growth.", "celsius": [150, 250, 350, 450], "gas_pressure_Pa": 10, "log10_collisions_with_a_site_per_second": [4.3, 4.2, 4.2, 4.2], "the_whole_molecule": {"vibrations": "calculated", "entropy_of_adsorption_J_per_mol_K_at_250_C_and_1_bar": -169, "desorption": {"log10_prefactor_per_second_at_250_C": 12.9, "arrhenius_activation_energy_eV_at_250_C": {"r²SCAN+rVV10": 0.81, "rev-vdW-DF2": 0.8, "optB88-vdW": 0.78, "HSE06-D3(BJ)": 0.92, "ωB97M-V": 0.79}, "log10_rate_constant_per_second": {"r²SCAN+rVV10": [3.2, 5.0, 6.3, 7.2], "rev-vdW-DF2": [3.4, 5.2, 6.5, 7.4], "optB88-vdW": [3.6, 5.4, 6.6, 7.5], "HSE06-D3(BJ)": [2.0, 4.2, 5.6, 6.6], "ωB97M-V": [3.5, 5.3, 6.5, 7.4], "spread": [1.6, 1.2, 1.0, 0.9]}}, "log10_share_of_sites_taken_if_it_did_not_react": {"r²SCAN+rVV10": [-1.6, -3.7, -5.2, -6.2], "rev-vdW-DF2": [-2.1, -4.2, -5.6, -6.6], "optB88-vdW": [-0.6, -2.8, -4.4, -5.6], "HSE06-D3(BJ)": [0.0, -1.1, -3.0, -4.3], "ωB97M-V": [-0.8, -3.1, -4.6, -5.8], "spread": [2.1, 3.1, 2.6, 2.3]}}, "reactions": [{"equation": "N–H* + SiCl₄ → N–SiCl₃* + HCl", "vibrations": "calculated", "over_its_transition_state_from_the_bound_molecule": {"log10_prefactor_per_second_at_250_C": 13.0, "arrhenius_activation_energy_eV_at_250_C": {"r²SCAN+rVV10": 0.66, "rev-vdW-DF2": 0.66, "optB88-vdW": 0.62, "HSE06-D3(BJ)": 0.72, "ωB97M-V": 0.75}, "log10_rate_constant_per_second": {"r²SCAN+rVV10": [5.2, 6.7, 7.7, 8.5], "rev-vdW-DF2": [5.2, 6.7, 7.7, 8.5], "optB88-vdW": [5.6, 7.0, 8.0, 8.7], "HSE06-D3(BJ)": [4.4, 6.1, 7.2, 8.0], "ωB97M-V": [4.1, 5.8, 7.0, 7.8], "spread": [1.5, 1.2, 1.0, 0.9]}}, "log10_reverse_rate_constant_per_second": {"r²SCAN+rVV10": [-4.6, -1.3, 1.0, 2.6], "rev-vdW-DF2": [-4.0, -0.8, 1.4, 3.0], "optB88-vdW": [-4.1, -0.9, 1.3, 2.9], "HSE06-D3(BJ)": [-5.3, -1.9, 0.5, 2.2], "ωB97M-V": [-5.4, -1.9, 0.5, 2.2], "spread": [1.4, 1.1, 0.9, 0.8]}, "desorption_of_its_by_product": {"log10_prefactor_per_second_at_250_C": 16.2, "arrhenius_activation_energy_eV_at_250_C": {"r²SCAN+rVV10": 1.17, "rev-vdW-DF2": 1.1, "optB88-vdW": 1.15, "HSE06-D3(BJ)": 1.22, "ωB97M-V": 1.1}, "log10_rate_constant_per_second": {"r²SCAN+rVV10": [2.3, 5.0, 6.8, 8.1], "rev-vdW-DF2": [3.2, 5.7, 7.4, 8.6], "optB88-vdW": [2.5, 5.1, 6.9, 8.2], "HSE06-D3(BJ)": [1.7, 4.5, 6.3, 7.7], "ωB97M-V": [3.1, 5.6, 7.3, 8.6], "spread": [1.5, 1.2, 1.1, 0.9]}}, "log10_chance_that_a_colliding_molecule_reacts_before_it_leaves": {"r²SCAN+rVV10": [-2.7, -2.9, -3.1, -3.2], "rev-vdW-DF2": [-3.0, -3.2, -3.3, -3.4], "optB88-vdW": [-1.1, -1.7, -2.0, -2.3], "HSE06-D3(BJ)": [-0.6, -1.2, -1.6, -1.9], "ωB97M-V": [-1.6, -2.1, -2.5, -2.7], "spread": [2.4, 2.0, 1.7, 1.5]}, "log10_rate_per_site_per_second": {"r²SCAN+rVV10": [1.6, 1.3, 1.1, 1.0], "rev-vdW-DF2": [1.3, 1.0, 0.9, 0.8], "optB88-vdW": [3.2, 2.6, 2.2, 1.9], "HSE06-D3(BJ)": [3.6, 3.0, 2.6, 2.3], "ωB97M-V": [2.6, 2.1, 1.8, 1.5], "spread": [2.3, 2.0, 1.7, 1.5]}}]}, "notes_on_the_results": {"doubts": ["One of the face's protons moved to, or well towards, another atom under the bound molecule. The binding includes that, and no barrier to it was searched for."]}, "run_times": ["placing of the adsorbate's starts, by geometry alone: 2 s on 4 vCPUs (AMD EPYC).", "relaxations with a learned potential, and not DFT, 2 runs (110 atoms): 3 to 25 s each on one shared H100.", "anneals by molecular dynamics, and relaxations with a learned potential, and not DFT, 2 runs (108 to 110 atoms): 46 to 68 s each on one shared H100.", "search for poses with the learned potential PET-MAD-S 1.6.0 and D3 (110 atoms): 966 s on 16 vCPUs (Intel Xeon).", "r²SCAN+rVV10 relaxation, with the learned potential PET-MAD choosing the steps, 12 runs (105 to 110 atoms): 25 to 96 s each on 16 vCPUs (AMD EPYC).", "r²SCAN+rVV10 single point, with a search for lower electronic states, 13 runs (105 to 110 atoms): 31 to 115 s each on 16 vCPUs (AMD EPYC, Intel Xeon).", "r²SCAN+rVV10 relaxation of a molecule in the DFT code, with the learned potential PET-MAD choosing the steps, 2 runs (2 to 5 atoms): 15 to 20 s each on 8 vCPUs (AMD EPYC).", "r²SCAN+rVV10 single point of a molecule in the DFT code, with a search for lower electronic states, 2 runs (2 to 5 atoms): 16 to 18 s each on 8 vCPUs (AMD EPYC).", "search for the step's paths with the learned potential PET-MAD and D3(BJ) (110 atoms): 7,754 s on 16 vCPUs (AMD EPYC).", "first guesses at the step's saddles with the learned potential PET-MAD and D3(BJ) (110 atoms): 530 s on 16 vCPUs (AMD EPYC).", "searches for saddles and their ends with a learned potential, and not DFT, 3 runs (110 atoms): 33 to 184 s each on one shared H100.", "turning groups about their bonds, with no energies: 2 s on 4 vCPUs (Intel Xeon).", "checks of the proposed structures with the learned potential PET-MAD and D3(BJ) (110 atoms): 244 s on 8 vCPUs (AMD EPYC).", "r²SCAN+rVV10 search for saddles and their ends in the DFT code, with the learned potential PET-MAD choosing the steps, 2 runs (110 atoms): 817 to 831 s each on 16 vCPUs (AMD EPYC, Intel Xeon).", "rev-vdW-DF2 single point of a molecule in the DFT code, with a search for lower electronic states, 2 runs (2 to 5 atoms): 15 to 26 s each on 8 vCPUs (AMD EPYC).", "optB88-vdW single point of a molecule in the DFT code, with a search for lower electronic states, 2 runs (2 to 5 atoms): 17 to 21 s each on 8 vCPUs (AMD EPYC).", "HSE06-D3(BJ) single point of a molecule in the DFT code, with a search for lower electronic states, 2 runs (2 to 5 atoms): 16 to 29 s each on 8 vCPUs (AMD EPYC).", "ωB97M-V single point of a molecule in the DFT code, with a search for lower electronic states, 2 runs (2 to 5 atoms): 45 to 85 s each on 8 vCPUs (AMD EPYC).", "rev-vdW-DF2 single point, with a search for lower electronic states, 3 runs (105 to 110 atoms): 24 to 122 s each on 16 vCPUs (AMD EPYC, Intel Xeon).", "optB88-vdW single point, with a search for lower electronic states, 3 runs (105 to 110 atoms): 23 to 65 s each on 16 vCPUs (AMD EPYC, Intel Xeon).", "HSE06-D3(BJ) single point, with a search for lower electronic states, 2 runs (105 to 110 atoms): 13 to 16 s each on one H200.", "ωB97M-V single point, with a search for lower electronic states, 2 runs (105 to 110 atoms): 24 to 25 s each on one H200.", "rev-vdW-DF2 single points on 6 structures in the DFT code, with a search for lower electronic states (110 atoms): 191 s on 16 vCPUs (AMD EPYC).", "optB88-vdW single points on 6 structures in the DFT code, with a search for lower electronic states (110 atoms): 150 s on 16 vCPUs (AMD EPYC).", "HSE06-D3(BJ) single points on 6 structures in the DFT code, with a search for lower electronic states (110 atoms): 86 s on one H200.", "ωB97M-V single points on 6 structures in the DFT code, with a search for lower electronic states (110 atoms): 142 s on one H200.", "r²SCAN+rVV10 force constants by finite differences in the DFT code, 7 runs (105 to 110 atoms): 76 to 531 s each on 16 vCPUs (AMD EPYC, Intel Xeon).", "r²SCAN+rVV10 force constants by finite differences in the DFT code, 2 runs (2 to 5 atoms): 30 to 88 s each on 8 vCPUs (AMD EPYC).", "HSE06-D3(BJ) single point, with a search for lower electronic states (110 atoms): 256 s on 16 vCPUs (Intel Xeon).", "ωB97M-V single point, with a search for lower electronic states (110 atoms): 974 s on 16 vCPUs (Intel Xeon)."]}